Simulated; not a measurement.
{"material": "amorphous In₅₀Zn₅₀ oxide", "family": "amorphous oxide semiconductors", "design": {"base": "Zn", "second": "In", "second_percent": 50, "third": null, "third_percent": 0, "fourth": null, "fourth_percent": 0}, "nominal_atomic_percent": {"In": 22.22, "O": 55.56, "Zn": 22.22}, "method": "One cell of this glass, which learned potentials quenched from the melt and DFT then relaxed. One cell's values scatter about the glass's. Springs kept the hot anions from pairing. So fast a quench leaves more disorder than a real glass has, and the composition may really crystallise or unmix. VASP then calculated the cells in r²SCAN+rVV10 at one k-point, without spin. A learned potential proposes how the ions follow a strain or a field, and directions in which it slides are pinned. That can leave one cell's modulus a fifth too high. The moduli are Voigt's averages, an upper bound. Neighbours are counted within 1.32 times the cation's usual distance to its three nearest anions, and their means are over the cations. The mean bond length averages each kind of bond's median. The formation energy is from the elements' crystals and molecules, with no correction. The electrons' responses are plain r²SCAN's. The spectrum is of independent electrons on a finer mesh, with the empty bands raised by HSE06's shift. Tauc's line is fitted where α is 30,000 to 200,000 per cm, and no gap is given where it ends well below the cells' lowest transitions. The index is at 633 nm, from ε∞ in a finite field, with that spectrum's dispersion.", "check_against_measurements": {"summary": "Against measurements on dense films and bulk glasses of oxides and oxynitrides, this method's mean error, and its root-mean-square error in a change, were: density 1% low and 5% (45 cases); Young's modulus 18% low and 21% (29 cases); index 1% high and 3% (34 cases); dielectric constant κ 3% low and 37% (76 cases); Tauc gap 13% low and 23% (31 cases, and 1 with no value). Over amorphous materials of all sorts, they were 1% high and 2% for 50 bond lengths, and 1% high and 13% for 53 coordination numbers. No formation energy or thermal conductivity was compared.", "properties": {"density": {"bar": "met", "least_change_taken_as_resolved": "12%"}, "Young's modulus": {"bar": "missed, with an error in a change of 21% (23% among films), against a bar of 11% and 64% for predicting no change", "least_change_taken_as_resolved": "26%"}, "refractive index": {"bar": "missed, with an error in a change of 4.1% among films, against a bar of 3.5% and 19% for predicting no change", "least_change_taken_as_resolved": "7%"}, "dielectric constant κ": {"bar": "missed, with an error in a change of 37% (45% among films), against a bar of 15% and 90% for predicting no change", "least_change_taken_as_resolved": "57%"}, "mean bond length": {"bar": "missed, with an error in a change of 2.7% among films, against a bar of 2% and 22% for predicting no change", "least_change_taken_as_resolved": "4%"}, "mean coordination number": {"bar": "missed, with an error in a change of 13% (15% among films), against a bar of 10% and 69% for predicting no change", "least_change_taken_as_resolved": "17%"}}}, "atoms_in_the_cell": {"In": 22, "O": 55, "Zn": 22}, "density_g_per_cm3": 6.406, "youngs_modulus_gpa": 108.388, "mean_coordination": 4.909, "mean_bond_length_angstrom": 2.092, "formation_energy_ev_per_atom": -1.682, "static_dielectric_constant": 18.312, "bulk_modulus_gpa": 121.31, "shear_modulus_gpa": 40.112, "hse06_gap_between_levels_at_gamma_ev": 2.149, "failures": [], "structure_from_the_learned_potential": {"cubic_cell_side_angstrom": 10.814, "positions_angstrom": {"In": [[8.663, 6.067, 6.511], [8.91, 0.594, 9.905], [0.641, 4.453, 1.276], [5.183, 1.526, 8.086], [3.507, 7.434, 4.606], [6.066, 5.065, 5.181], [6.003, 9.442, 9.894], [7.866, 2.577, 6.546], [2.955, 2.974, 5.619], [2.866, 9.471, 7.825], [9.377, 0.083, 4.236], [6.371, 2.179, 3.71], [4.826, 10.719, 5.289], [3.823, 4.347, 2.871], [0.323, 0.866, 7.461], [5.464, 6.959, 1.739], [0.346, 6.434, 9.36], [1.478, 7.306, 2.003], [4.264, 9.809, 2.165], [9.428, 8.334, 1.333], [7.616, 10.274, 6.802], [8.912, 5.203, 3.382]], "O": [[4.894, 6.121, 3.758], [9.861, 3.667, 2.352], [3.475, 7.883, 2.165], [8.031, 9.609, 0.043], [9.352, 1.075, 6.155], [1.693, 6.143, 0.166], [8.693, 9.277, 2.968], [1.144, 4.961, 8.122], [6.103, 8.752, 2.647], [2.388, 2.908, 3.588], [10.096, 2.105, 8.863], [7.073, 8.67, 8.212], [1.899, 5.316, 2.758], [1.194, 2.578, 6.658], [1.199, 9.881, 6.538], [7.756, 6.494, 4.638], [4.775, 0.741, 3.356], [6.029, 3.314, 7.377], [1.422, 7.629, 4.235], [7.151, 4.799, 9.927], [10.215, 0.857, 0.726], [0.594, 8.991, 0.962], [10.129, 4.604, 10.344], [4.422, 5.161, 0.991], [8.936, 4.166, 7.453], [4.402, 2.246, 9.926], [6.488, 6.07, 6.974], [10.213, 6.509, 2.161], [7.632, 3.706, 4.636], [4.005, 5.402, 8.923], [3.408, 9.53, 4.359], [2.729, 5.169, 5.609], [10.027, 9.943, 8.67], [1.826, 0.213, 9.061], [7.983, 1.057, 2.901], [1.906, 8.053, 9.091], [5.605, 10.724, 0.712], [9.457, 7.265, 10.357], [4.737, 10.213, 8.357], [4.832, 3.479, 4.614], [0.539, 0.096, 3.647], [7.297, 0.836, 8.357], [1.903, 3.161, 10.812], [5.046, 7.763, 10.609], [7.367, 5.779, 1.781], [6.149, 9.105, 5.619], [10.222, 5.211, 5.204], [7.795, 2.214, 0.017], [6.641, 1.029, 5.591], [3.759, 1.218, 6.52], [9.904, 7.207, 7.693], [8.986, 9.226, 5.626], [5.587, 2.996, 1.934], [3.718, 7.678, 6.775], [2.678, 0.288, 1.337]], "Zn": [[10.461, 8.79, 6.798], [0.722, 0.016, 1.74], [1.12, 5.657, 4.541], [8.759, 8.391, 9.018], [0.803, 9.565, 9.917], [3.555, 4.108, 10.311], [6.306, 4.359, 0.795], [8.611, 3.515, 9.404], [7.389, 8.364, 4.201], [0.007, 4.061, 6.697], [2.693, 1.299, 10.428], [1.466, 9.581, 4.597], [5.876, 4.93, 8.488], [2.862, 5.797, 7.418], [9.055, 2.137, 1.599], [5.88, 1.792, 0.386], [3.363, 6.939, 10.162], [2.992, 1.417, 2.803], [5.67, 7.849, 7.06], [8.573, 5.687, 0.225], [0.668, 3.388, 9.304], [7.258, 10.266, 1.869]]}}, "structure_relaxed_by_dft": {"cubic_cell_side_angstrom": 10.789, "positions_angstrom": {"In": [[8.635, 6.074, 6.5], [8.892, 0.6, 9.871], [0.666, 4.403, 1.29], [5.177, 1.523, 8.039], [3.479, 7.374, 4.641], [6.036, 5.053, 5.184], [6.002, 9.424, 9.861], [7.862, 2.575, 6.522], [2.938, 2.97, 5.594], [2.859, 9.441, 7.826], [9.362, 0.097, 4.22], [6.331, 2.175, 3.707], [4.808, 10.676, 5.27], [3.812, 4.336, 2.848], [0.33, 0.857, 7.43], [5.45, 6.944, 1.74], [0.363, 6.412, 9.347], [1.461, 7.286, 2.007], [4.241, 9.774, 2.15], [9.388, 8.322, 1.328], [7.61, 10.235, 6.786], [8.882, 5.197, 3.382]], "O": [[4.876, 6.111, 3.743], [9.848, 3.657, 2.373], [3.454, 7.86, 2.084], [8.016, 9.596, 0.047], [9.348, 1.085, 6.124], [1.688, 6.109, 0.182], [8.68, 9.271, 2.967], [1.147, 4.938, 8.109], [6.085, 8.738, 2.641], [2.359, 2.907, 3.565], [10.063, 2.098, 8.816], [7.068, 8.642, 8.19], [1.895, 5.311, 2.768], [1.204, 2.577, 6.654], [1.224, 9.867, 6.51], [7.724, 6.48, 4.632], [4.753, 0.737, 3.344], [6.019, 3.315, 7.347], [1.407, 7.62, 4.23], [7.147, 4.806, 9.906], [10.183, 0.882, 0.717], [0.578, 8.971, 0.975], [10.117, 4.578, 10.338], [4.413, 5.159, 0.974], [8.91, 4.172, 7.435], [4.397, 2.244, 9.877], [6.474, 6.061, 6.965], [10.167, 6.502, 2.165], [7.605, 3.699, 4.616], [3.998, 5.393, 8.91], [3.416, 9.466, 4.329], [2.739, 5.185, 5.59], [10.0, 9.928, 8.633], [1.818, 0.208, 9.035], [7.95, 1.064, 2.901], [1.9, 8.032, 9.091], [5.573, 10.691, 0.698], [9.449, 7.245, 10.331], [4.727, 10.192, 8.335], [4.805, 3.471, 4.608], [0.548, 0.134, 3.634], [7.279, 0.822, 8.343], [1.907, 3.128, 0.017], [5.071, 7.735, 10.569], [7.346, 5.766, 1.787], [6.134, 9.08, 5.614], [10.18, 5.199, 5.197], [7.765, 2.214, 0.012], [6.625, 1.025, 5.585], [3.741, 1.21, 6.489], [9.917, 7.178, 7.669], [8.985, 9.196, 5.616], [5.549, 2.987, 1.926], [3.693, 7.663, 6.785], [2.666, 0.269, 1.321]], "Zn": [[10.474, 8.757, 6.768], [0.717, 0.03, 1.721], [1.099, 5.648, 4.54], [8.754, 8.353, 8.981], [0.795, 9.538, 9.909], [3.551, 4.088, 10.28], [6.292, 4.341, 0.783], [8.595, 3.519, 9.376], [7.371, 8.346, 4.188], [0.002, 4.053, 6.687], [2.702, 1.284, 10.396], [1.48, 9.581, 4.566], [5.862, 4.928, 8.479], [2.847, 5.79, 7.417], [9.01, 2.153, 1.601], [5.854, 1.78, 0.382], [3.366, 6.916, 10.188], [2.97, 1.406, 2.791], [5.645, 7.83, 7.065], [8.572, 5.667, 0.245], [0.67, 3.363, 9.286], [7.231, 10.256, 1.866]]}}, "run_times": ["melt and quench on the learned potential PET-MAD-S 1.6 (with VASP's single points, to correct its pressure), 6 runs (99 atoms): 1,828 to 5,951 s each on 16 vCPUs (AMD EPYC, Intel Xeon).", "r²SCAN+rVV10 relaxation in VASP, 6 runs (99 atoms): 736 to 3,564 s each on 16 vCPUs (AMD EPYC, Intel Xeon).", "r²SCAN response to a field in VASP, 4 runs (99 atoms): 2,212 to 4,631 s each on 16 vCPUs (AMD EPYC, Intel Xeon).", "r²SCAN response to a field in VASP (again, by damped steps, as the Born charges had missed their sum rule) (99 atoms): 7,559 s on 16 vCPUs (AMD EPYC).", "r²SCAN+rVV10 force constants in VASP, 4 runs (99 atoms): 1,442 to 2,506 s each on 16 vCPUs (AMD EPYC, Intel Xeon).", "r²SCAN+rVV10 elastic constants in VASP, 5 runs (99 atoms): 2,364 to 4,669 s each on 16 vCPUs (AMD EPYC).", "HSE06 levels in VASP, 4 runs (99 atoms): 217 to 400 s each on 16 vCPUs (AMD EPYC, Intel Xeon).", "r²SCAN optical spectrum in VASP, 4 runs (99 atoms): 1,477 to 2,741 s each on 16 vCPUs (AMD EPYC, Intel Xeon).", "r²SCAN+rVV10 elastic constants in VASP, with no result: 3,139 s on 16 vCPUs (AMD EPYC)."]}